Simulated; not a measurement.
{"formula": "BaSiH6", "space_group": "R-3m", "property": "relaxed structure and formation energy", "method": {"name": "r²SCAN", "program": "dft", "known_error": "On compounds other than oxides and halides in our tests, it missed measured formation enthalpies by 0.06 eV per atom and volumes by 1.6% on average. Its competing phases and elements may have used any of our builds. Put on one zero, their energies agreed within 0.13 meV per atom in nine of ten, but about one magnetic run in fifty ended in another state."}, "notes": ["A learned potential took the relaxation's first steps, and DFT finished it. No distortion of lower symmetry was looked for, except any that an order of spins or orbitals brings, so the crystal may be unstable against one.", "The hull is built from a list of measured and predicted phases of these elements, in the same method. Most of those were relaxed by a learned potential and then loosely by DFT, which in a few left the potential's cell as it was.", "The formation energy leaves out zero-point energy, which matters with so much hydrogen.", "The formation energy is relative to bcc Ba, diamond Si and H₂ molecules.", "The gap in r²SCAN is typically 20 to 30% too narrow, by our tests."], "values": {"formation_energy_eV_per_atom": -0.309, "energy_above_hull_meV_per_atom": 12, "cohesive_energy_eV_per_atom": 2.9, "band_gap_eV": 2.22, "gap_is_direct": false, "least_direct_gap_eV": 3.53, "density_g_per_cm3": 3.31, "volume_Å3_per_atom": 10.76, "magnetic_order": "none", "dimensions_of_bonding": 3, "is_polar": false, "nearest_neighbours_Å": {"Si–H": 1.59, "Ba–H": 2.71}, "neighbours": {"Ba": "12 H at 2.71 Å", "Si": "6 H at 1.59 Å [SiH₆ octahedron]", "H": "1 Si at 1.59 Å and 2 Ba at 2.71 Å"}, "shortest_distances_of_other_pairs_Å": {"Ba–Si": 3.51}, "lowest_mixture_of_other_formulas": [{"formula": "SiH4", "space_group": "P2_1/c", "share_of_atoms": 0.625, "formation_energy_eV_per_atom": -0.004, "structure_is_from": "the Materials Project"}, {"formula": "BaH2", "space_group": "Pnma", "share_of_atoms": 0.375, "formation_energy_eV_per_atom": -0.637, "structure_is_from": "the Materials Project"}], "energy_above_that_mixture_meV_per_atom": -68}, "structure": {"cell": {"a": 4.853, "c": 12.655}, "sites": [["Ba", "3a", 0, 0, 0], ["Si", "3b", 0, 0, 0.5], ["H", "18h", 0.1558, 0.8442, 0.4288]], "relaxed_in": "r²SCAN", "before_relaxation": {"source": "a calculated one from the Alexandria database", "space_group": "R-3m", "cell": {"a": 4.83, "c": 12.635}, "sites": [["Ba", "3a", 0, 0, 0], ["Si", "3b", 0, 0, 0.5], ["H", "18h", 0.1575, 0.8425, 0.4284]]}}, "notes_on_the_results": {"notes": ["Through its 12 H, Ba shares edges with 6 Ba and 6 Si. Through its 6 H, Si shares edges with 6 Ba.", "The crystal lies 12 meV per atom above another structure of this formula, one from our own calculations in space group C2/c. That structure has a formation energy of −0.321 eV per atom and 11.0 Å³ per atom, and is listed with 16 atoms in its primitive cell. On its own mesh of k-points, that structure's gap is 3.1 eV in r²SCAN.", "No moments survive from a start with parallel spins.", "The band gap is indirect, from the zone-boundary point k = (0, 0.5, 1) to Γ. The least direct gap lies at a point near k = (0, 0.04, 1.41). Here k is in the reciprocal axes of the conventional cell."]}, "run_times": {"relaxation_and_ground_state": ["The learned potential PET-MAD, first guess at the structure, which DFT may not use (8 atoms): 14 s on 4 vCPUs (AMD EPYC).", "r²SCAN single point, 2 runs (8 atoms): 7 s (5×5×5 k-mesh, spin-polarised) and 8 s (448 k-points) on 4 vCPUs (Intel Xeon).", "r²SCAN relaxation (8 atoms, 5×5×5 k-mesh, 6 steps): 8 s on 4 vCPUs (Intel Xeon).", "r²SCAN single point with band energies, 3 runs (8 atoms, 5×5×5 k-mesh): from 6 s (bands at 29 k-points) to 7 s (bands at 101 k-points) on 4 vCPUs (Intel Xeon), summing to 19 s.", "Together these used 3.7 vCPU-minutes."]}}